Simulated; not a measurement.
{"material": "amorphous Zr₇₂Ta₂₈ oxide", "family": "optical oxide films and glasses", "design": {"base": "Zr", "second": "Ta", "second_percent": 28, "third": null, "third_percent": 0, "fourth": null, "fourth_percent": 0}, "nominal_atomic_percent": {"O": 68.15, "Ta": 8.92, "Zr": 22.93}, "method": "The learned potential PET-MAD-S 1.6 cooled 6 melts of about 100 atoms (starting temperature 4000 to 4500 K) at 87 to 98 K/ps, with its pressure corrected to DFT's, to 45% of their starting temperature, and then to 300 K in a few ps. r²SCAN+rVV10 then relaxed each glass's atoms and volume at 0 K. Springs kept the hot anions from pairing. So fast a quench leaves more disorder than a real glass has, and the composition may really crystallise or unmix. VASP then calculated the cells in r²SCAN+rVV10 at one k-point, without spin. A cell counts as relaxed if no force is over 0.15 eV/Å. A learned potential proposes how the ions follow a strain or a field, and directions in which it slides are pinned. That can leave one cell's modulus a fifth too high. The moduli are Voigt's averages, an upper bound. Neighbours are counted within 1.32 times the cation's usual distance to its three nearest anions, and their means are over the cations. The mean bond length averages each kind of bond's median. The formation energy is from the elements' crystals and molecules, whose runs had their own cutoff and k-meshes, with no correction. The electrons' responses are plain r²SCAN's. The spectrum is of independent electrons on a finer mesh, with the empty bands raised by HSE06's shift. Tauc's line is fitted where α is 30,000 to 200,000 per cm, and no gap is given where it ends well below the cells' lowest transitions. The index is at 633 nm, from ε∞ in a finite field, with that spectrum's dispersion.", "check_against_measurements": {"summary": "Against measurements on dense films and bulk glasses of oxides and oxynitrides, this method's mean error, and its root-mean-square error in a change, were: density 1% low and 5% (45 cases); Young's modulus 18% low and 21% (29 cases); index 1% high and 3% (34 cases); dielectric constant κ 3% low and 37% (76 cases); Tauc gap 13% low and 23% (31 cases, and 1 with no value). Over amorphous materials of all sorts, they were 1% high and 2% for 50 bond lengths, and 1% high and 13% for 53 coordination numbers. No formation energy or thermal conductivity was compared.", "properties": {"density": {"bar": "met", "least_change_taken_as_resolved": "12%"}, "Young's modulus": {"bar": "missed, with an error in a change of 21% (23% among films), against a bar of 11% and 64% for predicting no change", "least_change_taken_as_resolved": "26%"}, "refractive index": {"bar": "missed, with an error in a change of 4.1% among films, against a bar of 3.5% and 19% for predicting no change", "least_change_taken_as_resolved": "7%"}, "dielectric constant κ": {"bar": "missed, with an error in a change of 37% (45% among films), against a bar of 15% and 90% for predicting no change", "least_change_taken_as_resolved": "57%"}, "Tauc gap": {"bar": "missed, with an error in a change of 23%, against a bar of 9% and 39% for predicting no change", "least_change_taken_as_resolved": "26%"}, "mean bond length": {"bar": "missed, with an error in a change of 2.7% among films, against a bar of 2% and 22% for predicting no change", "least_change_taken_as_resolved": "4%"}, "mean coordination number": {"bar": "missed, with an error in a change of 13% (15% among films), against a bar of 10% and 69% for predicting no change", "least_change_taken_as_resolved": "17%"}}}, "known_limit": "In the comparison with measurements, five of nine films with much La or Zr had a calculated κ of 1.6 to 1.8 times the measured one, though two of LaLuO₃ had a third too little. So a rise in κ that comes from adding either may not be real.", "density_g_per_cm3": {"mean": 6.276, "standard_error": 0.07, "cells": 6}, "youngs_modulus_gpa": {"mean": 119.651, "standard_error": 6.723, "cells": 6}, "refractive_index": {"mean": 2.177, "standard_error": 0.015, "cells": 4}, "static_dielectric_constant": {"mean": 22.469, "standard_error": 1.033, "cells": 4}, "tauc_gap_ev": {"mean": 4.791, "standard_error": 0.046, "cells": 4}, "mean_coordination": {"mean": 6.375, "standard_error": 0.082, "cells": 6}, "mean_bond_length_angstrom": {"mean": 2.096, "standard_error": 0.005, "cells": 6}, "formation_energy_ev_per_atom": {"mean": -3.459, "standard_error": 0.009, "cells": 6}, "reuss_lower_bound_on_youngs_modulus_gpa": 104.098, "neighbours": {"O": {"Ta": {"number": 0.791, "median_distance_angstrom": 1.988}, "Zr": {"number": 2.187, "median_distance_angstrom": 2.135}}, "Ta": {"O": {"number": 6.019, "median_distance_angstrom": 1.988}}, "Zr": {"O": {"number": 6.514, "median_distance_angstrom": 2.135}}}, "spectrum": {"note": "Near and below the gap it includes the defect states that so fast a quench leaves.", "photon_energy_ev": [3.8, 4.3, 4.8, 5.3, 5.8, 6.3, 6.8, 7.3, 7.8], "epsilon_2": [0.0, 0.0, 0.063, 0.513, 1.809, 3.68, 5.272, 5.824, 5.794]}, "notes_on_the_results": {"remarks": ["HSE06's highest filled and lowest empty levels at Γ, which may be a defect's, lie 4.50, 4.53, 4.80, 4.58 eV apart in the cells. It puts the six levels on each side of the gap 1.08 eV further apart, on average, than r²SCAN does.", "Tauc's line is fitted to the cells' mean r²SCAN spectrum of independent electrons, raised by that much, where α is 30,000 to 200,000 cm⁻¹. α first reaches 10,000 cm⁻¹ at 4.90 eV and 100,000 cm⁻¹ at 5.55 eV.", "The cells' own indices are 2.207, 2.173, 2.139, 2.190, and those cells' mean density is 6.261 g/cm³."]}, "run_times": ["melt and quench on the learned potential PET-MAD-S 1.6 (with VASP's single points, to correct its pressure), 6 runs (97 to 104 atoms): 5,310 to 10,799 s each on 4 vCPUs (AMD EPYC).", "r²SCAN+rVV10 relaxation in VASP, 6 runs (97 to 104 atoms): 208 to 1,345 s each on 16 vCPUs (AMD EPYC, Intel Xeon).", "r²SCAN response to a field in VASP, 4 runs (97 to 104 atoms): 1,460 to 1,926 s each on 16 vCPUs (AMD EPYC).", "r²SCAN+rVV10 force constants in VASP, 4 runs (97 to 104 atoms): 426 to 750 s each on 16 vCPUs (AMD EPYC, Intel Xeon).", "r²SCAN+rVV10 elastic constants in VASP, 6 runs (97 to 104 atoms): 705 to 1,353 s each on 16 vCPUs (AMD EPYC).", "HSE06 levels in VASP, 4 runs (97 to 104 atoms): 166 to 321 s each on 16 vCPUs (AMD EPYC, Intel Xeon).", "r²SCAN optical spectrum in VASP, 4 runs (97 to 104 atoms): 562 to 1,155 s each on 16 vCPUs (AMD EPYC, Intel Xeon)."]}